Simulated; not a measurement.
{"formula": "Ca2ScTaO6", "space_group": "P2_1/c", "property": "effective masses", "method": {"name": "r²SCAN without spin–orbit coupling or phonons, as the bare bands' conductivity masses, averaged over each edge's carriers at 300 K", "program": "The DFT code and BoltzTraP2 26.3.1", "known_error": "We have no test on bands as narrow as its holes', whose masses depend strongly on the functional, and whose real carriers often hop as small polarons, while in our tests the electrons' masses of 12 semiconductors were 8% off HSE06's."}, "notes": ["A carrier's mass is the harmonic mean over directions.", "The distance to the next band is the least at one k-point, among the states within 0.1 eV of the edge.", "Spin–orbit coupling on its heavy atoms can change the masses markedly.", "The remaining notes are on the crystal's structure and ground state.", "In a wide-gap oxide of Ti, V, Nb, Ta, Mo or W, the gap in r²SCAN is typically 0 to 15% below the measured edge of absorption, by our tests."], "values": {"electron_mass_mₑ": 1.0, "electron_masses_by_direction_mₑ": {"at 5° from the normal to the ab plane": 0.91, "along b": 0.99, "at 5° from a": 1.2}, "electron_density_of_states_mass_mₑ": 0.97, "effective_density_of_conduction_states_at_300_K_per_cm3": 2.4e+19, "conduction_bottom_at": "Γ", "distance_to_the_next_conduction_band_eV": 0.06, "hole_mass_mₑ": 3.8, "hole_masses_by_direction_mₑ": {"at 11° from the normal to the ab plane": 2.3, "at 11° from a": 5.2, "along b": 6.2}, "hole_density_of_states_mass_mₑ": 5.8, "effective_density_of_valence_states_at_300_K_per_cm3": 3.5e+20, "valence_top_at": "Γ", "distance_to_the_next_valence_band_eV": 0.0}, "structure": {"cell": {"a": 5.487, "b": 5.655, "c": 9.586, "beta": 124.97}, "sites": [["Ca", "4e", 0.2612, 0.0507, 0.7486], ["Sc", "2a", 0, 0, 0], ["Ta", "2d", 0.5, 0, 0.5], ["O", "4e", 0.1598, 0.0337, 0.2573], ["O", "4e", 0.2576, 0.6964, 0.0492], ["O", "4e", 0.3601, 0.2108, 0.0536]], "relaxed_in": "r²SCAN", "starting_structure": "a calculated one from the Materials Project"}, "ground_state": {"method": "r²SCAN", "program": "dft", "energy_above_hull_meV_per_atom": 0, "magnetic_order": "none"}, "run_times": {"this_property": ["r²SCAN single point with band energies, 6 runs (20 atoms, 36 k-points): from 9 s (bands at 67 k-points) to 24 s (bands at 320 k-points) on 16 vCPUs (AMD EPYC), summing to 85 s.", "BoltzTraP2, band interpolation and Boltzmann transport (20 atoms, 14 bands, 626 irreducible k-points): 33 s on 4 vCPUs (AMD EPYC).", "Together these used 25 vCPU-minutes."]}}